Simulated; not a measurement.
{"material": "Nb₂Se₃ on SiGe(110)", "family": "metallic compounds on silicon and germanium", "design": {"semiconductor": "SiGe", "face": "(110)", "contact": "Nb2Se3"}, "name": "Nb₂Se₃ on SiGe(110)", "semiconductor": "SiGe", "semiconductor_face": "(110)", "contact": "Nb2Se3", "contact_structure": "relaxed from COD 2107255", "contact_space_group": "P2_1/m", "spin": "none, so any magnetic order is left out", "terminating_element": null, "segregated_element": null, "method": "Periodic cells of alternating semiconductor and contact, each with two interfaces and its own orientation of the contact, which takes the strain. The learned potential PET-MAD chose each cell's endings and arrangement. Our DFT code then relaxed all but the semiconductor's middle in r²SCAN (PAW, 480 eV). A barrier joins r²SCAN's Fermi level to the bulk's HSE06 band edges through the electrostatic potential in that middle, with spin–orbit coupling in the valence edge. It and the interface energy are means of the cell's two interfaces. The interface energy is against the bulk semiconductor and the strained contact, whose strain energy is the learned potential's, at the chemical potentials given, which are in the middle of any range that is left free, and against the pure element for any added atoms. That with no reservoir has each cell at the potentials that favour it least, of those that the two crystals allow. A relaxation has settled once its forces are under 0.12 eV/Å and the next step promises under 0.03 eV, or once they are under 0.35 eV/Å and two steps have gained under 0.03 eV.", "check_against_measurements": {"summary": "This method failed its comparison with measurements on such contacts. Against published barriers of 12 compound contacts on Si and Ge, half of them sputtered nitrides and most with one reading, it was 0.30 eV off (root mean square). The difference between two contacts was 0.36 eV off, which is worse than the 0.26 eV of predicting none, and had the right sign in only 7 of 18 pairs that differ by 0.2 eV or more. Three of the nitrides, including the worst miss, had an amorphous layer at the interface, which the calculation lacks, but it fails without them too. SiGe and interface energies are unchecked. So these values are this method's, and aren't known to be a real contact's.", "properties": {}}, "notes": ["every interface is clean and at 0 K; the search lets the outer 3 to 4 Å of each crystal mix, which for a reactive metal can take up most or all of the contact, as that may be only 11 Å thick", "the search is short and can miss the lowest arrangement, and the barriers have no image lowering or band bending", "the k-mesh is shifted to leave out the zone's centre, so states at a band's very edge aren't sampled; a negative barrier means that the Fermi level lies in the band, and its size is rough", "VASP supplied the band edges' small steps from the k-mesh to the true extrema, and the spin–orbit shift", "SiGe is an ordered crystal, which stands for the alloy with equal parts"], "electron_barrier_eV": 0.51, "hole_barrier_eV": 0.52, "hse06_band_gap_eV": 1.03, "interface_energy_J_per_m2": 0.9, "interface_energy_with_no_reservoir_J_per_m2": 1.32, "values_are": "means over the cells", "cells_without_a_result": 0, "barrier_standard_error_eV": 0.1, "barrier_standard_error_is": "from the 0.14 eV by which such a contact's cells usually scatter", "chemical_potentials_against_the_elements_eV": {"Si": 0.01, "Ge": 0.01, "Nb": -1.25, "Se": -0.83}, "cells": [{"contact_face": "(100)", "contact_strains_percent": [3.4, -2.1], "area_angstrom2": 65.2, "formula": "Ge40Nb18Se31Si38", "electron_barrier_eV": 0.59, "hole_barrier_eV": 0.45, "interface_energy_J_per_m2": 0.97, "rough_electron_barriers_at_the_semiconductors_upper_and_lower_faces_from_the_field_in_its_middle_eV": [0.77, 0.41], "k_mesh": [4, 4, 1], "largest_force_eV_per_angstrom": 0.101, "relaxation_settled": true, "thickest_mixed_layer_angstrom": 0.8, "contact_atoms": 49, "contact_atoms_over_3.6_angstrom_from_the_semiconductors": 35, "structure_from_the_learned_potential": {"lattice_angstrom": [[3.921, 5.545, 0.0], [-7.841, 5.545, 0.0], [2.387, -3.338, 41.725]], "species": ["Se", "Se", "Nb", "Nb", "Nb", "Nb", "Se", "Se", "Se", "Se", "Se", "Se", "Ge", "Si", "Si", "Ge", "Si", "Ge", "Ge", "Ge", "Si", "Ge", "Si", "Ge", "Si", "Si", "Si", "Ge", "Si", "Ge", "Ge", "Si", "Si", "Si", "Ge", "Ge", "Ge", "Si", "Si", "Si", "Ge", "Ge", "Ge", "Si", "Si", "Si", "Ge", "Ge", "Ge", "Si", "Si", "Si", "Ge", "Ge", "Ge", "Si", "Si", "Si", "Ge", "Ge", "Ge", "Si", "Si", "Si", "Ge", "Ge", "Ge", "Si", "Si", "Si", "Ge", "Ge", "Ge", "Ge", "Si", "Ge", "Si", "Ge", "Si", "Si", "Si", "Ge", "Ge", "Si", "Ge", "Se", "Ge", "Si", "Ge", "Ge", "Si", "Se", "Se", "Nb", "Nb", "Se", "Se", "Se", "Se", "Nb", "Nb", "Se", "Se", "Nb", "Nb", "Se", "Se", "Se", "Se", "Nb", "Nb", "Se", "Se", "Nb", "Nb", "Se", "Se", "Se", "Se", "Nb", "Nb", "Se", "Se", "Nb", "Nb", "Se", "Se"], "cartesian_positions_angstrom": [[2.013, 3.725, -17.156], [-0.133, 1.08, -17.035], [-5.334, 6.569, -16.356], [-3.166, 9.748, -16.295], [0.165, 3.276, -15.417], [1.802, 5.638, -15.431], [-3.042, 7.271, -15.406], [-4.772, 4.334, -15.219], [-2.045, 2.433, -14.187], [-4.184, 10.398, -13.971], [-6.298, 7.365, -13.831], [-0.103, 5.202, -13.778], [-2.43, 6.275, -13.187], [-1.984, 2.834, -11.874], [-1.83, 8.264, -11.838], [-3.836, 4.334, -11.864], [-5.898, 8.285, -11.752], [-3.873, 9.506, -11.73], [0.013, 4.113, -11.567], [1.971, 6.932, -9.915], [-3.929, 11.055, -9.872], [-5.882, 6.866, -9.815], [-3.889, 5.541, -9.795], [-1.952, 7.0, -9.774], [-0.007, 5.609, -9.73], [-1.949, 2.76, -7.899], [-5.886, 8.298, -7.865], [-3.932, 9.705, -7.867], [-1.952, 8.35, -7.815], [-3.897, 4.165, -7.831], [0.007, 4.154, -7.824], [-3.911, 5.55, -5.873], [-7.849, 5.543, -5.894], [0.003, 5.55, -5.873], [-1.955, 6.937, -5.876], [-5.88, 6.925, -5.889], [1.964, 6.938, -5.905], [-1.96, 8.317, -3.921], [-5.881, 8.317, -3.921], [-1.96, 2.772, -3.921], [-3.921, 4.158, -3.921], [-3.921, 9.703, -3.921], [0.0, 4.158, -3.921], [-3.921, 5.545, -1.96], [0.0, 0.0, -1.96], [0.0, 5.545, -1.96], [-1.96, 6.931, -1.96], [-5.881, 6.931, -1.96], [1.96, 6.931, -1.96], [-1.96, 8.317, 0.0], [-5.881, 8.317, 0.0], [-1.96, 2.772, 0.0], [-3.921, 4.158, 0.0], [-3.921, 9.703, 0.0], [0.0, 4.158, 0.0], [-3.921, 5.545, 1.96], [-7.841, 5.545, 1.96], [0.0, 5.545, 1.96], [-1.96, 6.931, 1.96], [-5.881, 6.931, 1.96], [1.96, 6.931, 1.96], [-1.96, 8.317, 3.921], [1.96, 2.772, 3.921], [-1.96, 2.772, 3.921], [-3.921, 4.158, 3.921], [-3.921, 9.703, 3.921], [0.0, 4.158, 3.921], [-3.946, 5.554, 5.862], [-7.846, 5.524, 5.907], [0.02, 5.558, 5.877], [-1.969, 6.912, 5.869], [-5.903, 6.947, 5.929], [1.985, 6.94, 5.875], [-3.934, 4.1, 7.76], [-1.913, 2.823, 7.806], [-3.951, 9.687, 7.889], [-2.0, 8.3, 7.821], [0.04, 4.219, 7.865], [-5.897, 8.28, 7.966], [-3.954, 5.449, 9.707], [0.06, 5.76, 9.746], [-2.048, 6.932, 9.77], [-1.861, 1.528, 9.791], [-3.989, 11.03, 9.888], [-5.906, 6.842, 9.952], [0.291, 4.457, 11.629], [-3.378, 4.285, 11.751], [-2.53, 8.084, 11.847], [-1.431, 2.734, 11.94], [-4.093, 9.93, 12.046], [-5.73, 7.654, 12.258], [-3.647, 6.397, 13.045], [-0.728, 8.376, 13.155], [1.84, 4.153, 13.952], [-0.058, 1.423, 13.985], [1.508, 6.495, 14.922], [-0.471, 3.761, 14.977], [-6.113, 5.675, 15.275], [-4.214, 8.53, 15.332], [1.323, 2.437, 16.274], [3.345, 5.315, 16.296], [-1.707, 6.76, 16.385], [-3.525, 3.839, 16.562], [0.569, 6.932, 17.496], [-1.206, 4.53, 17.534], [1.435, 4.508, 18.123], [-0.6, 1.783, 18.098], [-2.864, 9.66, 18.479], [-4.895, 6.926, 18.44], [-2.236, 6.892, 18.88], [-4.011, 4.487, 18.922], [0.08, 7.584, 19.853], [-1.723, 4.664, 20.011], [-4.798, 8.953, 20.337], [-6.768, 6.149, 20.312], [2.691, 5.736, 21.352], [0.735, 2.916, 21.356], [-2.932, 7.606, 21.494], [-4.908, 4.86, 21.512], [-3.29, 9.919, 22.529], [-5.222, 7.184, 22.574], [-0.289, 5.749, 23.016], [-2.426, 3.095, 22.871], [1.996, 6.422, 24.009], [-0.138, 3.309, 23.934], [-5.216, 9.215, 24.407], [-7.102, 6.413, 24.446]]}, "structure_relaxed_in_r2scan": {"lattice_angstrom": [[3.921, 5.545, 0.0], [-7.841, 5.545, 0.0], [2.574, -3.547, 41.611]], "species": ["Se", "Se", "Nb", "Nb", "Nb", "Nb", "Se", "Se", "Se", "Se", "Se", "Se", "Ge", "Si", "Si", "Ge", "Si", "Ge", "Ge", "Ge", "Si", "Ge", "Si", "Ge", "Si", "Si", "Si", "Ge", "Si", "Ge", "Ge", "Si", "Si", "Si", "Ge", "Ge", "Ge", "Si", "Si", "Si", "Ge", "Ge", "Ge", "Si", "Si", "Si", "Ge", "Ge", "Ge", "Si", "Si", "Si", "Ge", "Ge", "Ge", "Si", "Si", "Si", "Ge", "Ge", "Ge", "Si", "Si", "Si", "Ge", "Ge", "Ge", "Si", "Si", "Si", "Ge", "Ge", "Ge", "Ge", "Si", "Ge", "Si", "Ge", "Si", "Si", "Si", "Ge", "Ge", "Si", "Ge", "Se", "Ge", "Si", "Ge", "Ge", "Si", "Se", "Se", "Nb", "Nb", "Se", "Se", "Se", "Se", "Nb", "Nb", "Se", "Se", "Nb", "Nb", "Se", "Se", "Se", "Se", "Nb", "Nb", "Se", "Se", "Nb", "Nb", "Se", "Se", "Se", "Se", "Nb", "Nb", "Se", "Se", "Nb", "Nb", "Se", "Se"], "cartesian_positions_angstrom": [[2.014, 3.775, -17.116], [-0.13, 1.13, -16.985], [-5.365, 6.632, -16.321], [-3.154, 9.824, -16.276], [0.17, 3.337, -15.373], [1.779, 5.642, -15.376], [-3.051, 7.342, -15.364], [-4.772, 4.41, -15.189], [-2.064, 2.473, -14.132], [-4.178, 10.474, -13.908], [-6.33, 7.392, -13.78], [-0.078, 5.24, -13.659], [-2.39, 6.288, -13.199], [-1.988, 2.874, -11.824], [-1.836, 8.266, -11.787], [-3.866, 4.332, -11.811], [-5.866, 8.304, -11.699], [-3.863, 9.515, -11.676], [0.035, 4.099, -11.505], [1.959, 6.924, -9.902], [-3.927, 11.075, -9.844], [-5.881, 6.86, -9.796], [-3.903, 5.535, -9.756], [-1.974, 6.992, -9.743], [-0.018, 5.614, -9.695], [-1.961, 2.773, -7.899], [-5.894, 8.305, -7.87], [-3.939, 9.701, -7.867], [-1.965, 8.347, -7.8], [-3.916, 4.161, -7.815], [0.0, 4.158, -7.812], [-3.92, 5.547, -5.866], [-7.853, 5.54, -5.895], [-0.004, 5.547, -5.866], [-1.964, 6.935, -5.868], [-5.886, 6.93, -5.894], [1.959, 6.94, -5.909], [-1.96, 8.317, -3.921], [-5.881, 8.317, -3.921], [-1.96, 2.772, -3.921], [-3.921, 4.158, -3.921], [-3.921, 9.703, -3.921], [0.0, 4.158, -3.921], [-3.921, 5.545, -1.96], [0.0, 0.0, -1.96], [0.0, 5.545, -1.96], [-1.96, 6.931, -1.96], [-5.881, 6.931, -1.96], [1.96, 6.931, -1.96], [-1.96, 8.317, 0.0], [-5.881, 8.317, 0.0], [-1.96, 2.772, 0.0], [-3.921, 4.158, 0.0], [-3.921, 9.703, 0.0], [0.0, 4.158, 0.0], [-3.921, 5.545, 1.96], [-7.841, 5.545, 1.96], [0.0, 5.545, 1.96], [-1.96, 6.931, 1.96], [-5.881, 6.931, 1.96], [1.96, 6.931, 1.96], [-1.96, 8.317, 3.921], [1.96, 2.772, 3.921], [-1.96, 2.772, 3.921], [-3.921, 4.158, 3.921], [-3.921, 9.703, 3.921], [0.0, 4.158, 3.921], [-3.953, 5.547, 5.861], [-7.856, 5.527, 5.895], [0.015, 5.554, 5.874], [-1.975, 6.907, 5.859], [-5.909, 6.945, 5.922], [1.976, 6.94, 5.861], [-3.941, 4.086, 7.741], [-1.925, 2.817, 7.782], [-3.952, 9.686, 7.859], [-2.005, 8.296, 7.796], [0.025, 4.218, 7.856], [-5.895, 8.289, 7.946], [-3.96, 5.432, 9.674], [0.037, 5.732, 9.745], [-2.059, 6.938, 9.763], [-1.886, 1.516, 9.753], [-3.987, 11.037, 9.841], [-5.901, 6.834, 9.931], [0.344, 4.352, 11.544], [-3.355, 4.267, 11.696], [-2.545, 8.113, 11.819], [-1.438, 2.701, 11.905], [-4.036, 10.027, 12.06], [-5.76, 7.449, 12.317], [-3.618, 6.367, 13.016], [-0.705, 8.355, 13.092], [1.854, 4.076, 13.913], [-0.077, 1.345, 13.93], [1.499, 6.429, 14.862], [-0.472, 3.689, 14.918], [-6.108, 5.653, 15.27], [-4.16, 8.48, 15.309], [1.38, 2.446, 16.227], [3.348, 5.268, 16.252], [-1.644, 6.66, 16.363], [-3.542, 3.836, 16.474], [0.672, 6.97, 17.405], [-1.219, 4.388, 17.46], [1.459, 4.474, 18.072], [-0.523, 1.721, 18.055], [-2.811, 9.579, 18.404], [-4.793, 6.828, 18.387], [-2.11, 6.902, 18.839], [-3.992, 4.324, 18.894], [0.206, 7.45, 19.825], [-1.674, 4.624, 19.918], [-4.681, 8.838, 20.271], [-6.642, 6.033, 20.246], [2.818, 5.62, 21.286], [0.856, 2.812, 21.277], [-2.824, 7.511, 21.46], [-4.787, 4.746, 21.473], [-3.163, 9.827, 22.489], [-5.12, 7.068, 22.526], [-0.174, 5.658, 22.903], [-2.27, 2.957, 22.811], [2.151, 6.263, 23.906], [0.052, 3.203, 23.831], [-5.067, 9.076, 24.355], [-6.961, 6.296, 24.393]]}}, {"contact_face": "(10-1)", "contact_strains_percent": [-2.1, -4.0], "area_angstrom2": 65.2, "formula": "Ge37Nb16Se28Si38", "electron_barrier_eV": 0.44, "hole_barrier_eV": 0.6, "interface_energy_J_per_m2": 0.83, "k_mesh": [4, 4, 1], "largest_force_eV_per_angstrom": 0.107, "relaxation_settled": true, "thickest_mixed_layer_angstrom": 0.0, "contact_atoms": 44, "contact_atoms_over_3.6_angstrom_from_the_semiconductors": 32, "structure_from_the_learned_potential": {"lattice_angstrom": [[3.921, 5.545, 0.0], [-7.841, 5.545, 0.0], [2.122, 1.975, 39.07]], "species": ["Se", "Se", "Nb", "Nb", "Nb", "Nb", "Nb", "Nb", "Nb", "Nb", "Se", "Se", "Se", "Se", "Se", "Se", "Ge", "Si", "Si", "Si", "Ge", "Ge", "Ge", "Si", "Ge", "Ge", "Si", "Si", "Si", "Si", "Si", "Ge", "Ge", "Ge", "Si", "Si", "Si", "Ge", "Ge", "Ge", "Si", "Si", "Si", "Ge", "Ge", "Ge", "Si", "Si", "Si", "Ge", "Ge", "Ge", "Si", "Si", "Si", "Ge", "Ge", "Ge", "Si", "Si", "Si", "Ge", "Ge", "Ge", "Si", "Si", "Si", "Ge", "Ge", "Ge", "Si", "Si", "Si", "Ge", "Ge", "Ge", "Ge", "Ge", "Si", "Ge", "Si", "Si", "Ge", "Si", "Si", "Si", "Ge", "Ge", "Si", "Si", "Ge", "Se", "Se", "Se", "Se", "Se", "Se", "Se", "Se", "Se", "Se", "Nb", "Nb", "Nb", "Nb", "Nb", "Nb", "Nb", "Nb", "Se", "Se", "Se", "Se", "Se", "Se", "Se", "Se", "Se", "Se"], "cartesian_positions_angstrom": [[0.296, 2.642, -17.136], [2.259, 5.442, -17.139], [-5.062, 8.533, -16.935], [-7.015, 5.735, -16.875], [-2.46, 6.69, -15.822], [-4.472, 3.893, -15.793], [-1.563, 3.918, -15.642], [0.452, 6.744, -15.627], [1.052, 2.206, -14.671], [2.985, 4.926, -14.676], [-4.311, 8.02, -14.58], [-6.291, 5.297, -14.453], [-3.104, 4.998, -13.955], [-1.16, 7.764, -13.915], [0.422, 4.664, -13.941], [-1.502, 1.872, -13.844], [-4.189, 9.73, -11.976], [-5.991, 8.069, -11.907], [-2.009, 8.571, -11.804], [-1.906, 2.785, -11.636], [-3.835, 4.194, -11.624], [0.093, 4.066, -11.504], [-5.938, 6.856, -9.842], [-3.925, 10.945, -9.878], [-1.933, 7.06, -9.878], [2.028, 6.867, -9.758], [-3.87, 5.658, -9.76], [-0.01, 5.645, -9.749], [-5.906, 8.277, -7.884], [-1.941, 2.778, -7.838], [-1.938, 8.357, -7.854], [-3.884, 4.192, -7.84], [-3.942, 9.663, -7.858], [0.006, 4.176, -7.837], [-3.912, 5.563, -5.874], [-7.849, 5.525, -5.899], [0.007, 5.552, -5.873], [-1.945, 6.945, -5.896], [-5.893, 6.926, -5.893], [1.97, 6.932, -5.879], [-1.96, 8.317, -3.921], [-5.881, 8.317, -3.921], [-1.96, 2.772, -3.921], [-3.921, 4.158, -3.921], [-3.921, 9.703, -3.921], [0.0, 4.158, -3.921], [-3.921, 5.545, -1.96], [0.0, 0.0, -1.96], [0.0, 5.545, -1.96], [-1.96, 6.931, -1.96], [-5.881, 6.931, -1.96], [1.96, 6.931, -1.96], [-1.96, 8.317, 0.0], [-5.881, 8.317, 0.0], [-1.96, 2.772, 0.0], [-3.921, 4.158, 0.0], [-3.921, 9.703, 0.0], [0.0, 4.158, 0.0], [-3.921, 5.545, 1.96], [-7.841, 5.545, 1.96], [0.0, 5.545, 1.96], [-1.96, 6.931, 1.96], [-5.881, 6.931, 1.96], [1.96, 6.931, 1.96], [-1.96, 8.317, 3.921], [1.96, 2.772, 3.921], [-1.96, 2.772, 3.921], [-3.921, 4.158, 3.921], [-3.921, 9.703, 3.921], [0.0, 4.158, 3.921], [-3.918, 5.544, 5.904], [-7.853, 5.539, 5.898], [-0.0, 5.548, 5.858], [-1.954, 6.932, 5.877], [-5.887, 6.929, 5.914], [1.951, 6.928, 5.867], [-0.015, 4.176, 7.81], [-3.943, 9.667, 7.846], [-1.951, 8.347, 7.821], [-3.905, 4.17, 7.889], [-1.956, 2.716, 7.86], [-5.911, 8.307, 7.905], [-1.954, 6.947, 9.729], [-0.074, 5.45, 9.857], [-3.896, 10.99, 9.84], [-3.913, 5.581, 9.882], [-5.98, 6.942, 9.92], [-1.881, 1.415, 9.908], [-0.822, 3.474, 11.084], [-2.21, 8.11, 11.82], [-2.93, 4.518, 11.861], [-3.688, 9.861, 11.875], [1.082, 2.551, 11.98], [-0.32, 8.478, 13.079], [-3.147, 6.506, 13.24], [-1.982, 3.6, 15.468], [-0.504, 0.456, 15.394], [-0.03, 6.321, 15.521], [1.484, 3.21, 15.435], [-3.084, 8.552, 15.898], [-5.058, 5.724, 15.897], [-2.565, 6.091, 16.226], [-4.505, 3.272, 16.244], [-0.004, 4.244, 17.198], [-1.967, 1.486, 17.182], [-4.944, 9.864, 17.291], [-6.926, 7.04, 17.284], [-2.425, 8.053, 18.364], [-4.393, 5.267, 18.358], [-1.902, 5.591, 18.645], [-3.851, 2.812, 18.666], [1.384, 5.353, 19.021], [-0.571, 2.57, 19.021], [-4.968, 7.764, 19.143], [-6.933, 4.996, 19.144], [-2.321, 7.969, 21.417], [-4.279, 5.193, 21.406], [-0.829, 4.838, 21.567], [-2.743, 2.044, 21.59]]}, "structure_relaxed_in_r2scan": {"lattice_angstrom": [[3.921, 5.545, 0.0], [-7.841, 5.545, 0.0], [2.21, 1.896, 39.092]], "species": ["Se", "Se", "Nb", "Nb", "Nb", "Nb", "Nb", "Nb", "Nb", "Nb", "Se", "Se", "Se", "Se", "Se", "Se", "Ge", "Si", "Si", "Si", "Ge", "Ge", "Ge", "Si", "Ge", "Ge", "Si", "Si", "Si", "Si", "Si", "Ge", "Ge", "Ge", "Si", "Si", "Si", "Ge", "Ge", "Ge", "Si", "Si", "Si", "Ge", "Ge", "Ge", "Si", "Si", "Si", "Ge", "Ge", "Ge", "Si", "Si", "Si", "Ge", "Ge", "Ge", "Si", "Si", "Si", "Ge", "Ge", "Ge", "Si", "Si", "Si", "Ge", "Ge", "Ge", "Si", "Si", "Si", "Ge", "Ge", "Ge", "Ge", "Ge", "Si", "Ge", "Si", "Si", "Ge", "Si", "Si", "Si", "Ge", "Ge", "Si", "Si", "Ge", "Se", "Se", "Se", "Se", "Se", "Se", "Se", "Se", "Se", "Se", "Nb", "Nb", "Nb", "Nb", "Nb", "Nb", "Nb", "Nb", "Se", "Se", "Se", "Se", "Se", "Se", "Se", "Se", "Se", "Se"], "cartesian_positions_angstrom": [[0.286, 2.644, -17.106], [2.259, 5.429, -17.098], [-5.066, 8.511, -16.877], [-7.012, 5.734, -16.813], [-2.542, 6.683, -15.802], [-4.487, 3.955, -15.768], [-1.555, 3.913, -15.59], [0.43, 6.729, -15.597], [1.037, 2.208, -14.632], [2.989, 4.946, -14.623], [-4.334, 8.045, -14.496], [-6.297, 5.315, -14.358], [-3.108, 5.001, -13.891], [-1.205, 7.784, -13.933], [0.417, 4.684, -13.887], [-1.535, 1.887, -13.816], [-4.223, 9.733, -11.952], [-6.003, 8.051, -11.897], [-2.043, 8.572, -11.775], [-1.92, 2.777, -11.603], [-3.857, 4.167, -11.578], [0.087, 4.028, -11.455], [-5.957, 6.855, -9.83], [-3.938, 10.936, -9.85], [-1.945, 7.054, -9.864], [2.017, 6.857, -9.73], [-3.888, 5.658, -9.742], [-0.023, 5.64, -9.74], [-5.91, 8.269, -7.875], [-1.95, 2.782, -7.83], [-1.953, 8.36, -7.849], [-3.895, 4.19, -7.834], [-3.956, 9.666, -7.84], [0.004, 4.173, -7.828], [-3.917, 5.563, -5.87], [-7.852, 5.526, -5.887], [0.002, 5.55, -5.867], [-1.949, 6.947, -5.894], [-5.899, 6.927, -5.886], [1.965, 6.932, -5.876], [-1.96, 8.317, -3.921], [-5.881, 8.317, -3.921], [-1.96, 2.772, -3.921], [-3.921, 4.158, -3.921], [-3.921, 9.703, -3.921], [0.0, 4.158, -3.921], [-3.921, 5.545, -1.96], [0.0, 0.0, -1.96], [0.0, 5.545, -1.96], [-1.96, 6.931, -1.96], [-5.881, 6.931, -1.96], [1.96, 6.931, -1.96], [-1.96, 8.317, 0.0], [-5.881, 8.317, 0.0], [-1.96, 2.772, 0.0], [-3.921, 4.158, 0.0], [-3.921, 9.703, 0.0], [0.0, 4.158, 0.0], [-3.921, 5.545, 1.96], [-7.841, 5.545, 1.96], [0.0, 5.545, 1.96], [-1.96, 6.931, 1.96], [-5.881, 6.931, 1.96], [1.96, 6.931, 1.96], [-1.96, 8.317, 3.921], [1.96, 2.772, 3.921], [-1.96, 2.772, 3.921], [-3.921, 4.158, 3.921], [-3.921, 9.703, 3.921], [0.0, 4.158, 3.921], [-3.915, 5.545, 5.892], [-7.849, 5.541, 5.892], [-0.003, 5.55, 5.853], [-1.957, 6.934, 5.868], [-5.882, 6.93, 5.91], [1.956, 6.931, 5.865], [-0.011, 4.188, 7.808], [-3.939, 9.674, 7.837], [-1.949, 8.349, 7.798], [-3.906, 4.172, 7.866], [-1.954, 2.724, 7.845], [-5.907, 8.319, 7.888], [-1.969, 6.957, 9.709], [-0.079, 5.474, 9.855], [-3.889, 10.984, 9.833], [-3.916, 5.568, 9.858], [-5.984, 6.941, 9.893], [-1.876, 1.409, 9.894], [-0.86, 3.498, 11.092], [-2.232, 8.088, 11.802], [-2.983, 4.508, 11.85], [-3.662, 9.885, 11.873], [1.07, 2.576, 11.96], [-0.338, 8.432, 13.042], [-3.159, 6.477, 13.228], [-1.926, 3.536, 15.436], [-0.47, 0.406, 15.446], [0.022, 6.262, 15.449], [1.528, 3.151, 15.549], [-3.006, 8.473, 15.9], [-4.98, 5.647, 15.903], [-2.484, 6.007, 16.257], [-4.434, 3.198, 16.274], [0.001, 4.269, 17.203], [-1.972, 1.435, 17.179], [-4.825, 9.812, 17.351], [-6.851, 6.894, 17.346], [-2.376, 7.989, 18.381], [-4.34, 5.208, 18.385], [-1.851, 5.534, 18.701], [-3.803, 2.753, 18.715], [1.453, 5.289, 19.025], [-0.514, 2.508, 18.984], [-4.912, 7.696, 19.166], [-6.868, 4.925, 19.2], [-2.249, 7.885, 21.472], [-4.201, 5.116, 21.482], [-0.76, 4.764, 21.639], [-2.689, 1.975, 21.653]]}}], "notes_on_the_results": {"notes": ["the search could add or remove atoms at the chemical potentials given, as if from a reservoir, and the interface energy includes what that gained; had the two crystals been their only source, with pure elements left over, the same cells would give 1.32 J/m², or less if those elements reacted in turn"]}, "run_times": ["structure search with the learned potential PET-MAD, 4 runs (119 to 235 atoms): 359 to 1,266 s each on 16 vCPUs (AMD EPYC, Intel Xeon).", "r²SCAN relaxation in our DFT code, 2 runs (119 to 127 atoms): 168 to 379 s each on 16 vCPUs (AMD EPYC).", "r²SCAN single point in our DFT code (127 atoms): 579 s on 16 vCPUs (AMD EPYC).", "r²SCAN single point in our DFT code (119 atoms): 211 s on 16 vCPUs (AMD EPYC)."]}